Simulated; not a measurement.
{"material": "Al on Cd₂SeTe(110)", "family": "semiconductors under one contact", "design": {"semiconductor": "Cd2SeTe", "face": "(110)", "contact": "Al"}, "name": "Al on Cd₂SeTe(110)", "semiconductor": "Cd2SeTe", "semiconductor_face": "(110)", "contact": "Al", "contact_structure": "fcc", "contact_space_group": "Fm-3m", "spin": "none, so any magnetic order is left out", "terminating_element": null, "segregated_element": null, "method": "Periodic cells of alternating semiconductor and contact, each with two interfaces and its own orientation of the contact, which takes the strain. The learned potential PET-MAD chose each cell's endings and arrangement. Our DFT code then relaxed all but the semiconductor's middle in r²SCAN (PAW, 480 eV). A barrier joins r²SCAN's Fermi level to the bulk's HSE06 band edges through the electrostatic potential in that middle, with spin–orbit coupling in the valence edge. It and the interface energy are means of the cell's two interfaces. The interface energy is against the bulk semiconductor and the strained contact, whose strain energy is the learned potential's, at the chemical potentials given, which are in the middle of any range that is left free, and against the pure element for any added atoms. That with no reservoir has each cell at the potentials that favour it least, of those that the two crystals allow with the difference between the two mixed elements held as given. A relaxation has settled once its forces are under 0.12 eV/Å and the next step promises under 0.03 eV, or once they are under 0.35 eV/Å and two steps have gained under 0.03 eV.", "check_against_measurements": {"summary": "The calculated electron barriers were compared with 84 published values, for cleanly laid metals and a few silicides on 16 semiconductors, and their difference between two semiconductors under one contact was 0.42 eV off (root mean square), or 0.38 eV without two partly finished cases. Diamond, SiC, GaN and ZnO were then set aside, as their barriers had been 0.6 to 1.2 eV off in separate checks of changing the contact, and on the other eleven it was 0.30 eV off, against 0.58 eV for predicting none, with barriers that were 0.16 eV too low on average, and nearly 0.4 eV on ZnS, ZnTe and CdTe. The difference between two contacts on one III–V crystal was worse than predicting none, and so was that between two nitrides or other such compounds on Si or Ge. On Ge, counting a later comparison, six of the seven contacts that were calculated under 0.35 eV measure 0.49 to 0.60. The ordered alloys, InAs, GaSb, AlSb, AlP, BP, BAs, BeTe, CdSe, the polar faces of CdS, compound contacts on any of these but Si and Ge, hole barriers, interface energies and the effect of changing the face are unchecked.", "properties": {"electron barrier": {"bar": "missed, with an error in a change of 0.42 eV, against a bar of 0.40 and 1.50 for predicting no change, once two partly finished cases are counted", "least_change_taken_as_resolved": "0.45 eV"}}, "failed": {"a barrier's change between two contacts on one III–V crystal": "an error in a change of 0.22 eV, against a bar of 0.40 and 0.17 for predicting no change", "a barrier's change between two nitrides or other such compounds on Si or Ge": "an error in a change of 0.36 eV, against a bar of 0.40 and 0.26 for predicting no change"}}, "notes": ["every interface is clean and at 0 K; the search lets the outer 3 to 4 Å of each crystal mix, which for a reactive metal can take up most or all of the contact, as that may be only 11 Å thick", "the search is short and can miss the lowest arrangement, and the barriers have no image lowering or band bending", "the k-mesh is shifted to leave out the zone's centre, so states at a band's very edge aren't sampled; a negative barrier means that the Fermi level lies in the band, and its size is rough", "VASP supplied the band edges' small steps from the k-mesh to the true extrema, and the spin–orbit shift", "the two mixed elements' chemical potentials differ as the energies of formation of CdSe and CdTe do, or as nearly as the contact allows", "Cd₂SeTe is an ordered crystal, which stands for the alloy with equal parts", "a parent compound's calculated gap is 0.2 to 0.4 eV too narrow, so this crystal's is probably narrower than the real alloy's"], "caution": "Some of these results are doubtful; see the notes after them.", "electron_barrier_eV": -0.08, "hole_barrier_eV": 1.18, "hse06_band_gap_eV": 1.1, "interface_energy_J_per_m2": 0.66, "interface_energy_with_no_reservoir_J_per_m2": 0.91, "values_are": "means over the cells", "cells_without_a_result": 0, "barrier_standard_error_eV": 0.08, "barrier_standard_error_is": "from these cells' scatter", "chemical_potentials_against_the_elements_eV": {"Cd": -0.55, "Se": -0.95, "Te": -0.55, "Al": 0.0}, "cells": [{"contact_face": "(111)", "contact_strains_percent": [4.4, -1.2], "area_angstrom2": 113.9, "formula": "Al95Cd38Se24Te20", "electron_barrier_eV": -0.13, "hole_barrier_eV": 1.23, "interface_energy_J_per_m2": 0.7, "rough_electron_barriers_at_the_semiconductors_upper_and_lower_faces_from_the_field_in_its_middle_eV": [0.06, -0.32], "k_mesh": [4, 2, 1], "largest_force_eV_per_angstrom": 0.083, "relaxation_settled": true, "thickest_mixed_layer_angstrom": 0.0, "contact_atoms": 95, "contact_atoms_over_3.6_angstrom_from_the_semiconductors": 68, "structure_from_the_learned_potential": {"lattice_angstrom": [[4.501, 6.324, 0.0], [-13.502, 6.324, 0.0], [-2.278, 4.928, 37.318]], "species": ["Al", "Al", "Al", "Al", "Al", "Al", "Al", "Al", "Al", "Al", "Al", "Al", "Al", "Al", "Al", "Al", "Al", "Al", "Al", "Al", "Al", "Al", "Al", "Al", "Al", "Al", "Al", "Al", "Al", "Al", "Al", "Al", "Se", "Se", "Se", "Cd", "Se", "Te", "Te", "Te", "Cd", "Cd", "Cd", "Cd", "Te", "Se", "Cd", "Se", "Cd", "Se", "Cd", "Se", "Cd", "Cd", "Te", "Cd", "Te", "Cd", "Te", "Cd", "Te", "Se", "Cd", "Se", "Cd", "Se", "Cd", "Se", "Cd", "Cd", "Te", "Cd", "Te", "Cd", "Te", "Cd", "Te", "Se", "Cd", "Se", "Cd", "Se", "Cd", "Se", "Cd", "Cd", "Te", "Cd", "Te", "Cd", "Te", "Cd", "Te", "Se", "Cd", "Se", "Cd", "Se", "Cd", "Se", "Cd", "Cd", "Cd", "Cd", "Cd", "Te", "Te", "Te", "Te", "Se", "Se", "Se", "Se", "Cd", "Al", "Al", "Al", "Al", "Al", "Al", "Al", "Al", "Al", "Al", "Al", "Al", "Al", "Al", "Al", "Al", "Al", "Al", "Al", "Al", "Al", "Al", "Al", "Al", "Al", "Al", "Al", "Al", "Al", "Al", "Al", "Al", "Al", "Al", "Al", "Al", "Al", "Al", "Al", "Al", "Al", "Al", "Al", "Al", "Al", "Al", "Al", "Al", "Al", "Al", "Al", "Al", "Al", "Al", "Al", "Al", "Al", "Al", "Al", "Al", "Al", "Al", "Al"], "cartesian_positions_angstrom": [[1.105, 1.966, -15.591], [-9.46, 9.134, -15.621], [2.028, 4.852, -15.592], [0.055, 6.778, -15.53], [-10.394, 6.36, -15.558], [-1.677, 1.252, -15.509], [-7.522, 7.136, -15.527], [-1.973, 8.762, -15.476], [-6.7, 9.92, -15.516], [-4.759, 7.988, -15.425], [-3.6, 3.281, -15.332], [-2.801, 5.994, -15.328], [-8.707, 11.858, -15.406], [-0.807, 4.062, -15.345], [-5.561, 5.219, -15.29], [-8.414, 4.397, -15.316], [-11.133, 9.512, -13.58], [-9.163, 7.583, -13.377], [-1.415, 7.248, -13.277], [-0.467, 2.274, -13.282], [-3.204, 1.563, -13.197], [-11.941, 6.783, -13.234], [-6.407, 8.186, -13.143], [-10.118, 4.8, -13.145], [-5.319, 3.596, -13.084], [0.458, 5.218, -13.131], [3.208, 5.922, -13.125], [-7.297, 5.542, -13.061], [-8.215, 10.245, -13.084], [-4.114, 6.663, -12.956], [-2.983, 8.825, -11.718], [-2.114, 3.224, -11.294], [-4.044, 4.793, -11.203], [-8.682, 4.584, -11.091], [-9.524, 11.0, -11.046], [1.929, 2.65, -11.046], [-0.1, 4.562, -10.757], [-6.721, 8.054, -9.41], [-2.303, 8.058, -9.161], [-2.235, 1.69, -9.056], [-9.056, 12.469, -8.854], [-8.699, 6.22, -8.794], [-0.06, 6.425, -8.854], [-4.578, 6.36, -8.851], [-11.192, 7.613, -8.74], [-9.024, 4.659, -6.702], [-6.764, 9.4, -6.91], [-4.506, 4.747, -6.76], [-6.76, 3.274, -6.735], [-9.009, 10.963, -6.692], [2.212, 3.282, -6.711], [0.001, 4.79, -6.749], [-2.236, 3.312, -6.706], [-9.002, 6.213, -4.5], [-6.751, 7.905, -4.5], [-4.501, 6.213, -4.5], [-2.25, 7.905, -4.5], [-9.002, 12.537, -4.5], [-11.252, 7.905, -4.5], [0.0, 6.213, -4.5], [-2.25, 1.58, -4.5], [-9.002, 4.744, -2.25], [-6.751, 9.598, -2.25], [-4.501, 4.744, -2.25], [-6.751, 3.273, -2.25], [-9.002, 11.068, -2.25], [2.25, 3.273, -2.25], [0.0, 4.744, -2.25], [-2.25, 3.273, -2.25], [-9.002, 6.213, 0.0], [-6.751, 7.905, 0.0], [-4.501, 6.213, 0.0], [-2.25, 7.905, 0.0], [-9.002, 12.537, 0.0], [-11.252, 7.905, 0.0], [0.0, 6.213, 0.0], [-2.25, 1.58, 0.0], [-9.002, 4.744, 2.25], [-6.751, 9.598, 2.25], [-4.501, 4.744, 2.25], [-6.751, 3.273, 2.25], [-9.002, 11.068, 2.25], [2.25, 3.273, 2.25], [0.0, 4.744, 2.25], [-2.25, 3.273, 2.25], [-9.002, 6.213, 4.5], [-6.751, 7.905, 4.5], [-4.501, 6.213, 4.5], [-2.25, 7.905, 4.5], [-9.002, 12.537, 4.5], [-11.252, 7.905, 4.5], [0.0, 6.213, 4.5], [-2.25, 1.58, 4.5], [-9.075, 4.665, 6.675], [-6.777, 9.442, 6.894], [-4.438, 4.675, 6.679], [-6.75, 3.304, 6.71], [-9.008, 10.935, 6.691], [2.179, 3.19, 6.84], [-0.007, 4.768, 6.719], [-2.176, 3.169, 6.833], [0.093, 6.615, 8.603], [-9.232, 6.46, 8.584], [-0.014, -0.006, 8.672], [-4.373, 6.334, 8.702], [-2.251, 8.134, 9.084], [-6.772, 7.686, 9.26], [-2.123, 1.726, 9.244], [-11.394, 8.055, 9.257], [-9.747, 4.791, 10.768], [0.464, 4.967, 10.83], [-9.179, 10.657, 10.867], [-3.595, 4.724, 10.949], [-7.35, 3.828, 11.236], [-6.842, 7.279, 12.102], [2.44, 4.662, 12.481], [-11.799, 8.182, 12.628], [-8.87, 8.918, 12.686], [-5.334, 5.16, 12.706], [-3.207, 2.92, 12.666], [-9.737, 6.348, 12.704], [0.474, 6.66, 12.681], [-8.115, 11.915, 12.751], [-0.458, 3.684, 12.734], [-6.139, 9.831, 12.783], [-1.22, 1.082, 12.762], [-2.348, 5.903, 12.786], [-1.487, 8.517, 12.849], [-4.249, 7.895, 12.921], [-10.57, 9.419, 14.879], [0.889, 5.007, 14.887], [-9.466, 4.691, 14.942], [-4.723, 3.488, 14.938], [-7.794, 10.22, 14.955], [-1.957, 4.254, 14.951], [3.726, 5.813, 14.957], [-3.919, 6.218, 15.016], [-6.738, 5.439, 15.072], [-8.582, 7.427, 15.074], [0.097, 2.263, 15.018], [-11.391, 6.706, 15.055], [-5.869, 8.207, 15.086], [-3.019, 9.049, 15.083], [-2.731, 1.472, 15.06], [-1.033, 7.015, 15.103], [-9.413, 10.561, 17.244], [-10.235, 7.834, 17.308], [-6.58, 11.352, 17.274], [2.103, 6.172, 17.253], [1.29, 3.446, 17.244], [0.448, 0.656, 17.271], [-0.707, 5.376, 17.251], [-1.541, 2.646, 17.253], [-2.691, 7.405, 17.294], [-3.536, 4.616, 17.239], [0.127, 8.201, 17.289], [-4.665, 9.39, 17.311], [-5.488, 6.626, 17.322], [-6.331, 3.86, 17.318], [-7.452, 8.627, 17.36], [-8.309, 5.83, 17.366], [2.481, 4.571, 19.566], [-11.852, 8.175, 19.568], [-8.183, 11.723, 19.579], [0.491, 6.561, 19.513], [-0.352, 3.792, 19.522], [-1.165, 1.019, 19.491], [-2.333, 5.755, 19.522], [-3.143, 3.033, 19.519], [-4.278, 7.805, 19.61], [-5.129, 5.03, 19.519], [-1.5, 8.566, 19.556], [-6.249, 9.774, 19.655], [-7.08, 7.034, 19.626], [-7.953, 4.214, 19.605], [-9.048, 9.012, 19.629], [-9.909, 6.183, 19.611]]}, "structure_relaxed_in_r2scan": {"lattice_angstrom": [[4.501, 6.324, 0.0], [-13.502, 6.324, 0.0], [-2.263, 4.919, 37.364]], "species": ["Al", "Al", "Al", "Al", "Al", "Al", "Al", "Al", "Al", "Al", "Al", "Al", "Al", "Al", "Al", "Al", "Al", "Al", "Al", "Al", "Al", "Al", "Al", "Al", "Al", "Al", "Al", "Al", "Al", "Al", "Al", "Al", "Se", "Se", "Se", "Cd", "Se", "Te", "Te", "Te", "Cd", "Cd", "Cd", "Cd", "Te", "Se", "Cd", "Se", "Cd", "Se", "Cd", "Se", "Cd", "Cd", "Te", "Cd", "Te", "Cd", "Te", "Cd", "Te", "Se", "Cd", "Se", "Cd", "Se", "Cd", "Se", "Cd", "Cd", "Te", "Cd", "Te", "Cd", "Te", "Cd", "Te", "Se", "Cd", "Se", "Cd", "Se", "Cd", "Se", "Cd", "Cd", "Te", "Cd", "Te", "Cd", "Te", "Cd", "Te", "Se", "Cd", "Se", "Cd", "Se", "Cd", "Se", "Cd", "Cd", "Cd", "Cd", "Cd", "Te", "Te", "Te", "Te", "Se", "Se", "Se", "Se", "Cd", "Al", "Al", "Al", "Al", "Al", "Al", "Al", "Al", "Al", "Al", "Al", "Al", "Al", "Al", "Al", "Al", "Al", "Al", "Al", "Al", "Al", "Al", "Al", "Al", "Al", "Al", "Al", "Al", "Al", "Al", "Al", "Al", "Al", "Al", "Al", "Al", "Al", "Al", "Al", "Al", "Al", "Al", "Al", "Al", "Al", "Al", "Al", "Al", "Al", "Al", "Al", "Al", "Al", "Al", "Al", "Al", "Al", "Al", "Al", "Al", "Al", "Al", "Al"], "cartesian_positions_angstrom": [[1.114, 1.957, -15.599], [-9.463, 9.129, -15.609], [2.021, 4.829, -15.589], [0.057, 6.778, -15.51], [-10.366, 6.365, -15.549], [-1.685, 1.245, -15.492], [-7.529, 7.125, -15.51], [-1.956, 8.768, -15.476], [-6.686, 9.912, -15.51], [-4.737, 7.996, -15.431], [-3.6, 3.262, -15.322], [-2.825, 5.986, -15.303], [-8.708, 11.858, -15.428], [-0.832, 4.052, -15.376], [-5.564, 5.194, -15.292], [-8.404, 4.379, -15.346], [-11.147, 9.479, -13.568], [-9.158, 7.611, -13.325], [-1.436, 7.226, -13.264], [-0.475, 2.308, -13.292], [-3.214, 1.543, -13.168], [-11.955, 6.799, -13.244], [-6.415, 8.221, -13.167], [-10.088, 4.799, -13.199], [-5.262, 3.528, -13.062], [0.473, 5.192, -13.141], [3.201, 5.927, -13.137], [-7.264, 5.557, -13.108], [-8.225, 10.251, -13.119], [-4.161, 6.664, -12.953], [-2.961, 8.81, -11.721], [-2.108, 3.249, -11.317], [-4.051, 4.796, -11.19], [-8.658, 4.573, -11.123], [-9.508, 11.014, -11.061], [1.93, 2.63, -11.046], [-0.1, 4.573, -10.748], [-6.738, 8.039, -9.375], [-2.31, 8.053, -9.147], [-2.238, 1.708, -9.074], [-9.08, 12.475, -8.86], [-8.71, 6.191, -8.793], [-0.055, 6.429, -8.851], [-4.578, 6.354, -8.851], [-11.194, 7.603, -8.723], [-9.028, 4.65, -6.673], [-6.771, 9.41, -6.918], [-4.506, 4.746, -6.738], [-6.756, 3.278, -6.754], [-9.012, 10.971, -6.677], [2.212, 3.288, -6.732], [-0.0, 4.789, -6.73], [-2.236, 3.305, -6.738], [-9.002, 6.213, -4.5], [-6.751, 7.905, -4.5], [-4.501, 6.213, -4.5], [-2.25, 7.905, -4.5], [-9.002, 12.537, -4.5], [-11.252, 7.905, -4.5], [0.0, 6.213, -4.5], [-2.25, 1.58, -4.5], [-9.002, 4.744, -2.25], [-6.751, 9.598, -2.25], [-4.501, 4.744, -2.25], [-6.751, 3.273, -2.25], [-9.002, 11.068, -2.25], [2.25, 3.273, -2.25], [0.0, 4.744, -2.25], [-2.25, 3.273, -2.25], [-9.002, 6.213, 0.0], [-6.751, 7.905, 0.0], [-4.501, 6.213, 0.0], [-2.25, 7.905, 0.0], [-9.002, 12.537, 0.0], [-11.252, 7.905, 0.0], [0.0, 6.213, 0.0], [-2.25, 1.58, 0.0], [-9.002, 4.744, 2.25], [-6.751, 9.598, 2.25], [-4.501, 4.744, 2.25], [-6.751, 3.273, 2.25], [-9.002, 11.068, 2.25], [2.25, 3.273, 2.25], [0.0, 4.744, 2.25], [-2.25, 3.273, 2.25], [-9.002, 6.213, 4.5], [-6.751, 7.905, 4.5], [-4.501, 6.213, 4.5], [-2.25, 7.905, 4.5], [-9.002, 12.537, 4.5], [-11.252, 7.905, 4.5], [0.0, 6.213, 4.5], [-2.25, 1.58, 4.5], [-9.083, 4.666, 6.648], [-6.773, 9.408, 6.928], [-4.452, 4.679, 6.662], [-6.766, 3.318, 6.731], [-9.003, 10.926, 6.644], [2.192, 3.202, 6.856], [-0.009, 4.747, 6.681], [-2.194, 3.188, 6.848], [0.067, 6.594, 8.568], [-9.166, 6.47, 8.566], [-0.017, 0.012, 8.601], [-4.458, 6.375, 8.676], [-2.267, 8.108, 9.064], [-6.791, 7.776, 9.262], [-2.146, 1.697, 9.205], [-11.382, 8.021, 9.215], [-9.73, 4.782, 10.786], [0.416, 4.983, 10.824], [-9.229, 10.67, 10.874], [-3.544, 4.732, 10.919], [-7.335, 3.806, 11.255], [-6.894, 7.2, 12.559], [2.417, 4.661, 12.532], [-11.818, 8.162, 12.665], [-8.93, 8.925, 12.661], [-5.274, 5.106, 12.664], [-3.152, 2.959, 12.694], [-9.78, 6.33, 12.716], [0.553, 6.666, 12.691], [-8.15, 11.902, 12.75], [-0.401, 3.707, 12.757], [-6.164, 9.817, 12.764], [-1.175, 1.097, 12.748], [-2.344, 5.926, 12.767], [-1.415, 8.533, 12.847], [-4.216, 7.889, 12.877], [-10.571, 9.406, 14.891], [0.913, 5.025, 14.887], [-9.478, 4.676, 14.955], [-4.716, 3.512, 14.938], [-7.797, 10.22, 14.952], [-1.939, 4.275, 14.941], [3.716, 5.816, 14.956], [-3.923, 6.247, 15.003], [-6.748, 5.458, 14.989], [-8.595, 7.44, 15.051], [0.094, 2.257, 15.028], [-11.398, 6.68, 15.046], [-5.851, 8.239, 15.058], [-3.032, 9.052, 15.062], [-2.745, 1.478, 15.055], [-1.044, 6.997, 15.077], [-9.414, 10.551, 17.25], [-10.256, 7.819, 17.31], [-6.588, 11.345, 17.302], [2.088, 6.166, 17.268], [1.292, 3.445, 17.25], [0.453, 0.662, 17.29], [-0.688, 5.384, 17.261], [-1.535, 2.645, 17.265], [-2.691, 7.401, 17.307], [-3.522, 4.611, 17.252], [0.128, 8.194, 17.29], [-4.645, 9.399, 17.329], [-5.496, 6.63, 17.309], [-6.319, 3.873, 17.315], [-7.455, 8.603, 17.356], [-8.293, 5.85, 17.333], [2.484, 4.566, 19.608], [-11.835, 8.174, 19.594], [-8.178, 11.715, 19.614], [0.503, 6.557, 19.549], [-0.341, 3.783, 19.56], [-1.163, 1.023, 19.53], [-2.326, 5.75, 19.553], [-3.128, 3.029, 19.55], [-4.303, 7.782, 19.639], [-5.133, 5.034, 19.545], [-1.519, 8.55, 19.581], [-6.245, 9.768, 19.685], [-7.086, 7.015, 19.649], [-7.955, 4.233, 19.624], [-9.041, 9.002, 19.642], [-9.909, 6.182, 19.636]]}}, {"contact_face": "(110)", "contact_strains_percent": [-2.4, -3.0], "area_angstrom2": 85.4, "formula": "Al70Cd28Se18Te15", "electron_barrier_eV": 0.05, "hole_barrier_eV": 1.04, "interface_energy_J_per_m2": 0.68, "rough_electron_barriers_at_the_semiconductors_upper_and_lower_faces_from_the_field_in_its_middle_eV": [0.17, -0.07], "k_mesh": [4, 2, 1], "largest_force_eV_per_angstrom": 0.063, "relaxation_settled": true, "thickest_mixed_layer_angstrom": 1.0, "contact_atoms": 70, "contact_atoms_over_3.6_angstrom_from_the_semiconductors": 48, "structure_from_the_learned_potential": {"lattice_angstrom": [[4.501, 6.324, 0.0], [-9.002, 6.324, 0.0], [-2.37, -1.454, 36.465]], "species": ["Al", "Al", "Al", "Al", "Al", "Al", "Al", "Al", "Al", "Al", "Al", "Al", "Al", "Al", "Al", "Al", "Al", "Al", "Al", "Al", "Cd", "Al", "Al", "Se", "Se", "Se", "Te", "Te", "Cd", "Te", "Cd", "Cd", "Se", "Cd", "Se", "Cd", "Se", "Cd", "Cd", "Te", "Cd", "Te", "Cd", "Te", "Se", "Cd", "Se", "Cd", "Se", "Cd", "Cd", "Te", "Cd", "Te", "Cd", "Te", "Se", "Cd", "Se", "Cd", "Se", "Cd", "Cd", "Te", "Cd", "Te", "Cd", "Te", "Se", "Cd", "Se", "Cd", "Se", "Cd", "Cd", "Cd", "Cd", "Te", "Te", "Te", "Se", "Se", "Se", "Al", "Al", "Al", "Al", "Al", "Al", "Al", "Al", "Al", "Al", "Al", "Al", "Al", "Al", "Al", "Al", "Al", "Al", "Al", "Al", "Al", "Al", "Al", "Al", "Al", "Al", "Al", "Al", "Al", "Al", "Al", "Al", "Al", "Al", "Al", "Al", "Al", "Al", "Al", "Al", "Al", "Al", "Al", "Al", "Al", "Al", "Al", "Al"], "cartesian_positions_angstrom": [[-3.94, 6.016, -15.428], [2.801, 6.0, -15.368], [-6.22, 7.586, -15.356], [-3.962, 10.718, -15.304], [0.588, 7.523, -15.304], [0.5, 2.86, -15.285], [-1.67, 4.447, -15.255], [-1.742, 9.108, -15.253], [-3.952, 3.625, -13.995], [-6.302, 9.956, -13.936], [-6.168, 5.243, -13.911], [-8.473, 6.808, -13.874], [-4.024, 8.31, -13.825], [-1.741, 6.748, -13.78], [-1.648, 2.161, -13.713], [0.235, 4.84, -13.252], [0.543, 7.564, -12.598], [2.696, 5.986, -12.574], [-3.978, 5.94, -12.553], [-3.694, 10.578, -12.51], [-6.371, 7.684, -12.157], [-1.431, 9.261, -11.908], [-2.292, 3.002, -11.138], [-0.208, 4.196, -10.898], [-5.257, 11.078, -10.742], [-4.231, 4.472, -10.586], [-2.248, 8.067, -9.329], [-6.725, 7.909, -9.22], [-0.188, 6.165, -9.028], [2.162, 7.825, -8.914], [-8.914, 6.311, -8.728], [-4.456, 6.419, -8.623], [-4.502, 4.692, -6.652], [-2.231, 9.491, -6.841], [-4.493, 10.972, -6.682], [2.23, 3.204, -6.831], [0.001, 4.735, -6.767], [-2.232, 3.288, -6.71], [-4.501, 6.213, -4.5], [-2.25, 7.905, -4.5], [-4.501, 12.537, -4.5], [-6.751, 7.905, -4.5], [0.0, 6.213, -4.5], [2.25, 7.905, -4.5], [-4.501, 4.744, -2.25], [-2.25, 9.598, -2.25], [-4.501, 11.068, -2.25], [2.25, 3.273, -2.25], [0.0, 4.744, -2.25], [-2.25, 3.273, -2.25], [-4.501, 6.213, 0.0], [-2.25, 7.905, 0.0], [-4.501, 12.537, 0.0], [-6.751, 7.905, 0.0], [0.0, 6.213, 0.0], [2.25, 7.905, 0.0], [-4.501, 4.744, 2.25], [-2.25, 9.598, 2.25], [-4.501, 11.068, 2.25], [2.25, 3.273, 2.25], [0.0, 4.744, 2.25], [-2.25, 3.273, 2.25], [-4.501, 6.213, 4.5], [-2.25, 7.905, 4.5], [-4.501, 12.537, 4.5], [-6.751, 7.905, 4.5], [0.0, 6.213, 4.5], [2.25, 7.905, 4.5], [-4.521, 4.635, 6.655], [-2.274, 9.475, 6.843], [-4.484, 11.026, 6.653], [2.266, 3.237, 6.807], [-0.02, 4.66, 6.686], [-2.264, 3.159, 6.883], [0.027, 0.098, 8.642], [-4.473, 6.357, 8.645], [-0.088, 6.406, 8.669], [-2.329, 7.984, 9.195], [-6.706, 8.056, 9.232], [-2.263, 1.531, 9.305], [-4.78, 4.316, 10.549], [-4.156, 10.843, 10.574], [-0.879, 4.791, 10.734], [-5.967, 9.382, 11.704], [-2.042, 10.805, 12.183], [-1.874, 1.413, 12.264], [0.763, 4.306, 12.428], [-8.746, 6.114, 12.435], [-3.995, 3.032, 12.446], [-1.906, 6.156, 12.464], [-4.082, 7.694, 12.581], [-6.412, 6.814, 13.676], [0.432, 6.917, 13.758], [-1.772, 8.583, 13.781], [0.403, 2.103, 13.838], [-1.808, 3.719, 13.881], [2.688, 5.353, 13.904], [-4.101, 5.315, 13.928], [-4.093, 10.079, 13.958], [-6.35, 9.219, 15.261], [0.437, 4.533, 15.274], [-1.783, 6.125, 15.304], [-1.836, 1.365, 15.313], [-6.331, 4.562, 15.34], [-4.084, 2.931, 15.353], [-4.065, 7.69, 15.343], [-8.55, 6.14, 15.384], [0.425, 2.186, 16.766], [2.67, 5.314, 16.765], [-1.813, 3.751, 16.766], [0.428, 6.891, 16.772], [-4.061, 5.337, 16.773], [-1.832, 8.478, 16.751], [-6.308, 6.924, 16.788], [-4.088, 10.055, 16.785], [-1.819, 1.371, 18.234], [0.431, 4.536, 18.23], [-4.074, 2.96, 18.233], [-1.826, 6.116, 18.208], [-6.323, 4.529, 18.194], [-4.059, 7.698, 18.288], [-8.59, 6.12, 18.249], [-6.325, 9.29, 18.225], [0.43, 6.933, 19.689], [-1.83, 3.748, 19.691], [-1.818, 8.464, 19.694], [-4.055, 5.325, 19.717], [-4.082, 10.063, 19.686], [-6.327, 6.926, 19.653], [2.661, 5.325, 19.714], [0.415, 2.175, 19.696]]}, "structure_relaxed_in_r2scan": {"lattice_angstrom": [[4.501, 6.324, 0.0], [-9.002, 6.324, 0.0], [-2.367, -1.445, 36.458]], "species": ["Al", "Al", "Al", "Al", "Al", "Al", "Al", "Al", "Al", "Al", "Al", "Al", "Al", "Al", "Al", "Al", "Al", "Al", "Al", "Al", "Cd", "Al", "Al", "Se", "Se", "Se", "Te", "Te", "Cd", "Te", "Cd", "Cd", "Se", "Cd", "Se", "Cd", "Se", "Cd", "Cd", "Te", "Cd", "Te", "Cd", "Te", "Se", "Cd", "Se", "Cd", "Se", "Cd", "Cd", "Te", "Cd", "Te", "Cd", "Te", "Se", "Cd", "Se", "Cd", "Se", "Cd", "Cd", "Te", "Cd", "Te", "Cd", "Te", "Se", "Cd", "Se", "Cd", "Se", "Cd", "Cd", "Cd", "Cd", "Te", "Te", "Te", "Se", "Se", "Se", "Al", "Al", "Al", "Al", "Al", "Al", "Al", "Al", "Al", "Al", "Al", "Al", "Al", "Al", "Al", "Al", "Al", "Al", "Al", "Al", "Al", "Al", "Al", "Al", "Al", "Al", "Al", "Al", "Al", "Al", "Al", "Al", "Al", "Al", "Al", "Al", "Al", "Al", "Al", "Al", "Al", "Al", "Al", "Al", "Al", "Al", "Al", "Al"], "cartesian_positions_angstrom": [[-3.945, 6.012, -15.359], [2.784, 5.989, -15.346], [-6.195, 7.575, -15.352], [-3.967, 10.715, -15.293], [0.565, 7.495, -15.286], [0.514, 2.862, -15.275], [-1.688, 4.439, -15.282], [-1.727, 9.099, -15.286], [-3.944, 3.588, -13.95], [-6.28, 9.952, -13.907], [-6.193, 5.202, -13.881], [-8.458, 6.83, -13.868], [-3.97, 8.342, -13.784], [-1.73, 6.74, -13.782], [-1.657, 2.121, -13.731], [0.278, 4.866, -13.271], [0.555, 7.539, -12.565], [2.725, 5.972, -12.503], [-3.993, 5.959, -12.513], [-3.801, 10.659, -12.494], [-6.323, 7.652, -12.108], [-1.55, 9.194, -12.158], [-2.346, 3.026, -11.158], [-0.234, 4.177, -10.937], [-5.273, 11.059, -10.66], [-4.267, 4.474, -10.589], [-2.254, 8.078, -9.347], [-6.729, 7.896, -9.18], [-0.204, 6.155, -9.052], [2.142, 7.841, -8.927], [-8.938, 6.327, -8.693], [-4.425, 6.408, -8.641], [-4.508, 4.697, -6.641], [-2.23, 9.486, -6.875], [-4.493, 10.971, -6.652], [2.224, 3.226, -6.834], [-0.009, 4.743, -6.759], [-2.242, 3.291, -6.733], [-4.501, 6.213, -4.5], [-2.25, 7.905, -4.5], [-4.501, 12.537, -4.5], [-6.751, 7.905, -4.5], [0.0, 6.213, -4.5], [2.25, 7.905, -4.5], [-4.501, 4.744, -2.25], [-2.25, 9.598, -2.25], [-4.501, 11.068, -2.25], [2.25, 3.273, -2.25], [0.0, 4.744, -2.25], [-2.25, 3.273, -2.25], [-4.501, 6.213, 0.0], [-2.25, 7.905, 0.0], [-4.501, 12.537, 0.0], [-6.751, 7.905, 0.0], [0.0, 6.213, 0.0], [2.25, 7.905, 0.0], [-4.501, 4.744, 2.25], [-2.25, 9.598, 2.25], [-4.501, 11.068, 2.25], [2.25, 3.273, 2.25], [0.0, 4.744, 2.25], [-2.25, 3.273, 2.25], [-4.501, 6.213, 4.5], [-2.25, 7.905, 4.5], [-4.501, 12.537, 4.5], [-6.751, 7.905, 4.5], [0.0, 6.213, 4.5], [2.25, 7.905, 4.5], [-4.524, 4.633, 6.641], [-2.283, 9.504, 6.837], [-4.49, 11.039, 6.647], [2.27, 3.235, 6.834], [-0.012, 4.656, 6.666], [-2.261, 3.172, 6.895], [0.033, 0.085, 8.666], [-4.507, 6.33, 8.662], [-0.08, 6.396, 8.659], [-2.343, 7.952, 9.13], [-6.714, 8.071, 9.256], [-2.265, 1.527, 9.291], [-4.815, 4.266, 10.54], [-4.168, 10.846, 10.592], [-0.886, 4.769, 10.705], [-5.984, 9.397, 11.779], [-1.986, 10.83, 12.248], [-1.865, 1.382, 12.337], [0.701, 4.359, 12.431], [-8.693, 6.116, 12.449], [-4.017, 2.992, 12.433], [-1.869, 6.164, 12.43], [-4.048, 7.698, 12.522], [-6.374, 6.869, 13.687], [0.437, 6.894, 13.806], [-1.782, 8.553, 13.781], [0.419, 2.123, 13.843], [-1.82, 3.728, 13.87], [2.692, 5.306, 13.867], [-4.088, 5.337, 13.859], [-4.095, 10.04, 13.943], [-6.338, 9.243, 15.336], [0.448, 4.526, 15.279], [-1.796, 6.114, 15.295], [-1.832, 1.357, 15.322], [-6.325, 4.578, 15.306], [-4.073, 2.949, 15.325], [-4.086, 7.67, 15.324], [-8.554, 6.134, 15.356], [0.418, 2.171, 16.781], [2.685, 5.318, 16.774], [-1.817, 3.748, 16.743], [0.432, 6.888, 16.748], [-4.076, 5.325, 16.76], [-1.823, 8.496, 16.733], [-6.321, 6.902, 16.801], [-4.074, 10.068, 16.77], [-1.827, 1.369, 18.235], [0.433, 4.541, 18.22], [-4.082, 2.944, 18.215], [-1.817, 6.106, 18.2], [-6.322, 4.526, 18.205], [-4.062, 7.701, 18.268], [-8.57, 6.103, 18.244], [-6.317, 9.295, 18.245], [0.433, 6.933, 19.686], [-1.831, 3.75, 19.684], [-1.811, 8.481, 19.713], [-4.073, 5.31, 19.683], [-4.058, 10.058, 19.694], [-6.328, 6.91, 19.657], [2.662, 5.339, 19.711], [0.416, 2.172, 19.694]]}}, {"contact_face": "(311)", "contact_strains_percent": [-0.4, -3.9], "area_angstrom2": 113.9, "formula": "Al87Cd39Se25Te20", "electron_barrier_eV": -0.27, "hole_barrier_eV": 1.37, "interface_energy_J_per_m2": 0.73, "rough_electron_barriers_at_the_semiconductors_upper_and_lower_faces_from_the_field_in_its_middle_eV": [-0.43, -0.12], "k_mesh": [4, 2, 1], "largest_force_eV_per_angstrom": 0.091, "relaxation_settled": true, "thickest_mixed_layer_angstrom": 1.4, "contact_atoms": 87, "contact_atoms_over_3.6_angstrom_from_the_semiconductors": 61, "structure_from_the_learned_potential": {"lattice_angstrom": [[-9.002, 0.0, 0.0], [-4.501, -12.648, 0.0], [-5.47, -3.161, 36.705]], "species": ["Al", "Al", "Al", "Al", "Al", "Al", "Al", "Al", "Al", "Al", "Al", "Al", "Al", "Al", "Al", "Al", "Al", "Se", "Al", "Al", "Al", "Al", "Al", "Al", "Cd", "Al", "Al", "Se", "Se", "Se", "Se", "Te", "Te", "Te", "Te", "Cd", "Cd", "Cd", "Cd", "Se", "Cd", "Se", "Cd", "Se", "Cd", "Se", "Cd", "Cd", "Te", "Cd", "Te", "Cd", "Te", "Cd", "Te", "Se", "Cd", "Se", "Cd", "Se", "Cd", "Se", "Cd", "Cd", "Te", "Cd", "Te", "Cd", "Te", "Cd", "Te", "Se", "Cd", "Se", "Cd", "Se", "Cd", "Se", "Cd", "Cd", "Te", "Cd", "Te", "Cd", "Te", "Cd", "Te", "Se", "Cd", "Se", "Cd", "Se", "Cd", "Se", "Cd", "Cd", "Cd", "Cd", "Cd", "Te", "Te", "Te", "Te", "Se", "Se", "Se", "Se", "Al", "Cd", "Al", "Al", "Al", "Al", "Cd", "Al", "Al", "Al", "Al", "Al", "Al", "Al", "Al", "Al", "Al", "Al", "Al", "Al", "Al", "Al", "Al", "Al", "Al", "Al", "Al", "Al", "Al", "Al", "Al", "Al", "Al", "Al", "Al", "Al", "Al", "Al", "Al", "Al", "Al", "Al", "Al", "Al", "Al", "Al", "Al", "Al", "Al", "Al", "Al", "Al", "Al", "Al", "Al", "Al", "Al", "Al", "Al", "Al", "Al", "Al", "Al", "Al"], "cartesian_positions_angstrom": [[-4.649, -12.251, -15.246], [-4.724, -6.501, -15.243], [-4.653, -0.936, -15.204], [-9.108, -10.805, -15.197], [-9.156, -2.428, -15.205], [-4.621, -3.735, -15.188], [-9.13, -5.192, -15.188], [-4.637, -9.417, -15.114], [-9.113, -7.959, -15.092], [-2.213, -1.013, -14.08], [-6.645, -2.403, -14.064], [-11.231, -6.556, -14.027], [-11.112, -9.403, -13.986], [-6.661, -10.94, -13.946], [-6.712, -8.145, -13.997], [-11.262, -12.273, -13.924], [-2.187, -3.787, -13.846], [-5.941, -6.051, -12.834], [-4.143, -7.883, -12.849], [-8.768, -12.34, -12.732], [-8.616, -3.444, -12.688], [-8.463, -6.047, -12.693], [-4.685, -12.268, -12.54], [-8.614, -9.575, -12.545], [-11.405, -10.677, -11.587], [-6.047, -10.162, -11.43], [-2.408, -2.83, -11.395], [-4.442, -1.548, -11.069], [-9.354, -7.641, -11.13], [-9.273, -1.604, -10.992], [-4.358, -8.571, -10.57], [-6.775, -4.488, -9.38], [-2.345, -4.613, -9.29], [-6.732, -11.095, -8.971], [-11.13, -11.242, -8.874], [-4.389, -0.268, -8.745], [-4.71, -6.302, -8.994], [-8.904, -6.178, -8.861], [-13.467, -12.746, -8.599], [-9.014, -7.852, -6.786], [-11.265, -9.33, -6.743], [-4.494, -7.835, -6.779], [-6.739, -9.302, -6.713], [-4.501, -1.74, -6.608], [-6.74, -3.258, -6.878], [-9.004, -1.759, -6.611], [-2.271, -3.186, -6.827], [-9.002, -6.435, -4.5], [-11.252, -11.068, -4.5], [-4.501, -6.435, -4.5], [-6.751, -11.068, -4.5], [-4.501, -0.111, -4.5], [-6.751, -4.744, -4.5], [-9.002, -0.111, -4.5], [-2.25, -4.744, -4.5], [-9.002, -7.905, -2.25], [-11.252, -9.375, -2.25], [-4.501, -7.905, -2.25], [-6.751, -9.375, -2.25], [-4.501, -1.581, -2.25], [-6.751, -3.051, -2.25], [-9.002, -1.581, -2.25], [-2.25, -3.051, -2.25], [-9.002, -6.435, 0.0], [-11.252, -11.068, 0.0], [-4.501, -6.435, 0.0], [-6.751, -11.068, 0.0], [-4.501, -0.111, 0.0], [-6.751, -4.744, 0.0], [-9.002, -0.111, 0.0], [-2.25, -4.744, 0.0], [-9.002, -7.905, 2.25], [-11.252, -9.375, 2.25], [-4.501, -7.905, 2.25], [-6.751, -9.375, 2.25], [-4.501, -1.581, 2.25], [-6.751, -3.051, 2.25], [-9.002, -1.581, 2.25], [-2.25, -3.051, 2.25], [-9.002, -6.435, 4.5], [-11.252, -11.068, 4.5], [-4.501, -6.435, 4.5], [-6.751, -11.068, 4.5], [-4.501, -0.111, 4.5], [-6.751, -4.744, 4.5], [-9.002, -0.111, 4.5], [-2.25, -4.744, 4.5], [-8.976, -7.9, 6.757], [-11.236, -9.366, 6.751], [-4.533, -7.944, 6.713], [-6.766, -9.442, 6.798], [-4.544, -1.701, 6.639], [-6.8, -3.157, 6.805], [-8.999, -1.633, 6.695], [-2.25, -3.082, 6.763], [-4.592, -6.255, 8.721], [-9.025, -6.249, 8.816], [-4.605, -0.136, 8.725], [-8.923, -0.129, 8.851], [-6.782, -11.221, 9.086], [-2.316, -4.664, 9.129], [-11.242, -10.984, 9.108], [-6.809, -4.557, 9.308], [-9.181, -8.143, 10.848], [-4.853, -7.951, 10.88], [-4.736, -1.618, 11.006], [-8.909, -1.658, 11.06], [-6.805, -2.806, 11.611], [-2.819, -3.59, 11.736], [-10.549, -10.221, 11.687], [-6.777, -11.145, 11.84], [-6.977, -8.45, 11.899], [-4.156, -9.783, 12.505], [-4.804, -5.659, 12.598], [-4.454, -12.444, 12.667], [-9.167, -12.398, 12.721], [-9.371, -7.016, 13.059], [-6.78, -4.09, 13.949], [-2.32, -5.508, 13.979], [-11.285, -11.291, 14.088], [-6.778, -12.567, 14.097], [-11.34, -8.467, 14.094], [-6.768, -1.34, 14.135], [-6.844, -6.944, 14.112], [-6.775, -9.769, 14.179], [-2.233, -2.68, 14.201], [-4.335, -1.298, 15.264], [-8.812, -5.469, 15.246], [-4.347, -9.815, 15.286], [-4.33, -6.944, 15.284], [-8.815, -2.746, 15.323], [-4.378, -4.089, 15.288], [-8.834, -11.151, 15.35], [-8.871, -8.408, 15.33], [-13.352, -12.619, 15.364], [-10.887, -6.932, 16.528], [-6.387, -5.541, 16.564], [-1.906, -4.155, 16.527], [-10.913, -9.778, 16.565], [-6.384, -8.359, 16.535], [-10.908, -12.566, 16.572], [-6.377, -11.186, 16.606], [-6.388, -2.721, 16.563], [-1.89, -1.323, 16.626], [-3.954, -8.36, 17.76], [-8.451, -6.947, 17.738], [-3.935, -5.557, 17.773], [-3.951, -11.172, 17.837], [-8.444, -9.756, 17.822], [-8.454, -1.33, 17.805], [-8.453, -12.585, 17.781], [-8.471, -4.134, 17.764], [-3.956, -2.752, 17.759], [-6.006, -9.752, 19.064], [-10.504, -8.351, 19.013], [-6.007, -6.942, 19.019], [-6.016, -12.562, 19.098], [-10.48, -11.188, 19.051], [-1.525, -2.747, 19.049], [-5.969, -1.34, 19.029], [-10.49, -5.566, 19.018], [-5.997, -4.154, 19.004], [-8.073, -11.157, 20.282], [-3.568, -9.787, 20.24], [-8.057, -8.335, 20.272], [-3.555, -1.337, 20.332], [-12.529, -12.609, 20.26], [-3.571, -4.154, 20.254], [-8.049, -2.759, 20.221], [-3.557, -6.996, 20.26], [-8.066, -5.568, 20.254]]}, "structure_relaxed_in_r2scan": {"lattice_angstrom": [[-9.002, 0.0, 0.0], [-4.501, -12.648, 0.0], [-5.422, -3.219, 36.661]], "species": ["Al", "Al", "Al", "Al", "Al", "Al", "Al", "Al", "Al", "Al", "Al", "Al", "Al", "Al", "Al", "Al", "Al", "Se", "Al", "Al", "Al", "Al", "Al", "Al", "Cd", "Al", "Al", "Se", "Se", "Se", "Se", "Te", "Te", "Te", "Te", "Cd", "Cd", "Cd", "Cd", "Se", "Cd", "Se", "Cd", "Se", "Cd", "Se", "Cd", "Cd", "Te", "Cd", "Te", "Cd", "Te", "Cd", "Te", "Se", "Cd", "Se", "Cd", "Se", "Cd", "Se", "Cd", "Cd", "Te", "Cd", "Te", "Cd", "Te", "Cd", "Te", "Se", "Cd", "Se", "Cd", "Se", "Cd", "Se", "Cd", "Cd", "Te", "Cd", "Te", "Cd", "Te", "Cd", "Te", "Se", "Cd", "Se", "Cd", "Se", "Cd", "Se", "Cd", "Cd", "Cd", "Cd", "Cd", "Te", "Te", "Te", "Te", "Se", "Se", "Se", "Se", "Al", "Cd", "Al", "Al", "Al", "Al", "Cd", "Al", "Al", "Al", "Al", "Al", "Al", "Al", "Al", "Al", "Al", "Al", "Al", "Al", "Al", "Al", "Al", "Al", "Al", "Al", "Al", "Al", "Al", "Al", "Al", "Al", "Al", "Al", "Al", "Al", "Al", "Al", "Al", "Al", "Al", "Al", "Al", "Al", "Al", "Al", "Al", "Al", "Al", "Al", "Al", "Al", "Al", "Al", "Al", "Al", "Al", "Al", "Al", "Al", "Al", "Al", "Al", "Al"], "cartesian_positions_angstrom": [[-4.654, -12.202, -15.233], [-4.73, -6.47, -15.214], [-4.658, -0.924, -15.183], [-9.106, -10.772, -15.155], [-9.155, -2.379, -15.205], [-4.629, -3.7, -15.194], [-9.148, -5.128, -15.2], [-4.652, -9.384, -15.12], [-9.127, -7.903, -15.089], [-2.2, -0.974, -14.086], [-6.65, -2.387, -14.043], [-11.248, -6.495, -14.028], [-11.127, -9.338, -14.0], [-6.644, -10.883, -13.948], [-6.72, -8.131, -14.014], [-11.267, -12.258, -13.941], [-2.18, -3.746, -13.874], [-5.983, -6.074, -12.816], [-4.146, -7.886, -12.866], [-8.743, -12.366, -12.721], [-8.615, -3.502, -12.705], [-8.554, -6.187, -12.75], [-4.714, -12.309, -12.534], [-8.639, -9.582, -12.574], [-11.393, -10.726, -11.613], [-6.067, -10.189, -11.412], [-2.367, -2.815, -11.402], [-4.424, -1.581, -11.066], [-9.262, -7.721, -11.041], [-9.238, -1.64, -10.961], [-4.378, -8.59, -10.593], [-6.755, -4.503, -9.35], [-2.338, -4.645, -9.307], [-6.716, -11.108, -8.944], [-11.123, -11.248, -8.867], [-4.378, -0.281, -8.765], [-4.697, -6.33, -9.002], [-8.898, -6.178, -8.846], [-13.455, -12.769, -8.612], [-9.006, -7.855, -6.757], [-11.256, -9.332, -6.772], [-4.485, -7.847, -6.757], [-6.734, -9.3, -6.737], [-4.485, -1.735, -6.595], [-6.726, -3.229, -6.885], [-9.002, -1.765, -6.588], [-2.267, -3.194, -6.868], [-9.002, -6.435, -4.5], [-11.252, -11.068, -4.5], [-4.501, -6.435, -4.5], [-6.751, -11.068, -4.5], [-4.501, -0.111, -4.5], [-6.751, -4.744, -4.5], [-9.002, -0.111, -4.5], [-2.25, -4.744, -4.5], [-9.002, -7.905, -2.25], [-11.252, -9.375, -2.25], [-4.501, -7.905, -2.25], [-6.751, -9.375, -2.25], [-4.501, -1.581, -2.25], [-6.751, -3.051, -2.25], [-9.002, -1.581, -2.25], [-2.25, -3.051, -2.25], [-9.002, -6.435, 0.0], [-11.252, -11.068, 0.0], [-4.501, -6.435, 0.0], [-6.751, -11.068, 0.0], [-4.501, -0.111, 0.0], [-6.751, -4.744, 0.0], [-9.002, -0.111, 0.0], [-2.25, -4.744, 0.0], [-9.002, -7.905, 2.25], [-11.252, -9.375, 2.25], [-4.501, -7.905, 2.25], [-6.751, -9.375, 2.25], [-4.501, -1.581, 2.25], [-6.751, -3.051, 2.25], [-9.002, -1.581, 2.25], [-2.25, -3.051, 2.25], [-9.002, -6.435, 4.5], [-11.252, -11.068, 4.5], [-4.501, -6.435, 4.5], [-6.751, -11.068, 4.5], [-4.501, -0.111, 4.5], [-6.751, -4.744, 4.5], [-9.002, -0.111, 4.5], [-2.25, -4.744, 4.5], [-8.979, -7.898, 6.73], [-11.24, -9.358, 6.772], [-4.534, -7.933, 6.701], [-6.765, -9.434, 6.823], [-4.55, -1.69, 6.632], [-6.805, -3.146, 6.824], [-9.006, -1.631, 6.677], [-2.26, -3.068, 6.781], [-4.605, -6.248, 8.733], [-9.03, -6.241, 8.805], [-4.597, -0.145, 8.753], [-8.922, -0.138, 8.864], [-6.774, -11.218, 9.066], [-2.324, -4.663, 9.115], [-11.246, -10.994, 9.084], [-6.818, -4.552, 9.291], [-9.185, -8.138, 10.823], [-4.859, -7.924, 10.899], [-4.73, -1.626, 11.025], [-8.897, -1.668, 11.056], [-6.794, -2.807, 11.642], [-2.802, -3.606, 11.762], [-10.547, -10.23, 11.691], [-6.77, -11.136, 11.863], [-6.993, -8.422, 11.918], [-4.171, -9.782, 12.537], [-4.835, -5.68, 12.652], [-4.453, -12.459, 12.666], [-9.185, -12.398, 12.743], [-9.353, -7.007, 13.039], [-6.818, -4.093, 13.988], [-2.328, -5.515, 13.994], [-11.328, -11.285, 14.116], [-6.793, -12.561, 14.138], [-11.325, -8.453, 14.114], [-6.813, -1.341, 14.144], [-6.887, -6.967, 14.143], [-6.778, -9.76, 14.199], [-2.259, -2.678, 14.21], [-4.348, -1.31, 15.261], [-8.842, -5.487, 15.281], [-4.344, -9.8, 15.308], [-4.334, -6.959, 15.318], [-8.841, -2.743, 15.347], [-4.377, -4.088, 15.312], [-8.856, -11.163, 15.327], [-8.872, -8.422, 15.33], [-13.372, -12.62, 15.363], [-10.878, -6.963, 16.531], [-6.397, -5.54, 16.537], [-1.901, -4.148, 16.521], [-10.898, -9.774, 16.567], [-6.386, -8.366, 16.538], [-10.907, -12.569, 16.559], [-6.375, -11.187, 16.589], [-6.38, -2.725, 16.559], [-1.905, -1.321, 16.613], [-3.944, -8.385, 17.783], [-8.432, -6.973, 17.747], [-3.939, -5.574, 17.763], [-3.935, -11.181, 17.818], [-8.453, -9.773, 17.815], [-8.454, -1.342, 17.795], [-8.449, -12.588, 17.781], [-8.445, -4.143, 17.77], [-3.952, -2.744, 17.772], [-5.99, -9.767, 19.038], [-10.49, -8.363, 18.994], [-5.992, -6.954, 19.016], [-5.99, -12.568, 19.076], [-10.47, -11.183, 19.038], [-1.5, -2.759, 19.045], [-5.961, -1.337, 19.023], [-10.469, -5.576, 18.994], [-5.98, -4.163, 18.994], [-8.044, -11.159, 20.243], [-3.551, -9.776, 20.206], [-8.038, -8.347, 20.24], [-3.522, -1.35, 20.305], [-12.526, -12.607, 20.236], [-3.532, -4.17, 20.242], [-8.031, -2.774, 20.208], [-3.517, -7.003, 20.237], [-8.03, -5.581, 20.231]]}}, {"contact_face": "(111)", "contact_strains_percent": [5.9, 3.9], "area_angstrom2": 113.9, "formula": "Al89Cd37Se24Te20", "electron_barrier_eV": 0.02, "hole_barrier_eV": 1.08, "interface_energy_J_per_m2": 0.54, "k_mesh": [4, 2, 1], "largest_force_eV_per_angstrom": 0.061, "relaxation_settled": true, "thickest_mixed_layer_angstrom": 0.0, "contact_atoms": 89, "contact_atoms_over_3.6_angstrom_from_the_semiconductors": 60, "structure_from_the_learned_potential": {"lattice_angstrom": [[4.501, 6.324, 0.0], [-13.502, 6.324, 0.0], [-6.955, -0.05, 36.328]], "species": ["Al", "Al", "Al", "Al", "Al", "Al", "Al", "Al", "Al", "Al", "Al", "Al", "Al", "Al", "Al", "Al", "Al", "Al", "Al", "Al", "Al", "Al", "Al", "Al", "Al", "Al", "Al", "Al", "Al", "Cd", "Se", "Se", "Se", "Se", "Te", "Te", "Te", "Te", "Cd", "Cd", "Cd", "Cd", "Se", "Cd", "Se", "Cd", "Se", "Cd", "Se", "Cd", "Cd", "Te", "Cd", "Te", "Cd", "Te", "Cd", "Te", "Se", "Cd", "Se", "Cd", "Se", "Cd", "Se", "Cd", "Cd", "Te", "Cd", "Te", "Cd", "Te", "Cd", "Te", "Se", "Cd", "Se", "Cd", "Se", "Cd", "Se", "Cd", "Cd", "Te", "Cd", "Te", "Cd", "Te", "Cd", "Te", "Se", "Cd", "Se", "Cd", "Se", "Cd", "Se", "Cd", "Cd", "Cd", "Cd", "Cd", "Te", "Te", "Te", "Te", "Se", "Se", "Se", "Se", "Al", "Al", "Al", "Al", "Al", "Al", "Al", "Al", "Al", "Al", "Al", "Al", "Al", "Al", "Al", "Al", "Al", "Al", "Al", "Al", "Al", "Al", "Al", "Al", "Al", "Al", "Al", "Al", "Al", "Al", "Al", "Al", "Al", "Al", "Al", "Al", "Al", "Al", "Al", "Al", "Al", "Al", "Al", "Al", "Al", "Al", "Al", "Al", "Al", "Al", "Al", "Al", "Al", "Al", "Al", "Al", "Al", "Al", "Al", "Al"], "cartesian_positions_angstrom": [[-2.514, 8.36, -15.04], [0.902, 1.197, -15.026], [0.195, 7.182, -15.016], [-7.574, 7.955, -15.012], [-7.95, 10.871, -14.911], [2.969, 5.748, -14.908], [-7.419, 5.0, -14.924], [-4.608, 3.761, -14.901], [-1.965, 2.542, -14.892], [-4.93, 6.682, -14.904], [0.442, 4.176, -14.857], [-5.228, 9.651, -14.877], [-2.286, 5.377, -14.867], [-10.013, 6.268, -14.852], [-10.284, 9.215, -14.82], [1.917, 7.12, -12.89], [-0.615, 5.841, -12.79], [-5.773, 5.075, -12.765], [-0.21, 2.392, -12.751], [-0.961, 8.524, -12.748], [-6.311, 11.032, -12.705], [-8.779, 12.369, -12.704], [-5.987, 8.061, -12.681], [-3.256, 6.907, -12.697], [-8.291, 6.513, -12.666], [-3.498, 9.624, -12.669], [-8.52, 9.242, -12.623], [-11.066, 7.711, -12.58], [1.931, 4.306, -12.518], [-3.075, 2.871, -11.254], [-9.031, 4.824, -10.962], [-4.096, 5.303, -10.979], [-9.61, 10.804, -10.944], [-0.209, 4.29, -10.93], [-11.274, 7.864, -9.333], [-6.748, 8.147, -9.281], [-2.141, 8.19, -9.247], [-2.326, 1.457, -8.899], [-13.446, 6.246, -8.741], [-0.204, 6.266, -8.71], [-8.915, 6.504, -8.61], [-4.452, 6.712, -8.604], [-8.978, 4.704, -6.7], [-6.743, 9.534, -6.816], [-4.488, 4.814, -6.751], [-6.69, 3.236, -6.793], [-9.047, 10.946, -6.686], [2.216, 3.084, -6.912], [-0.011, 4.621, -6.68], [-2.31, 3.268, -6.731], [-9.002, 6.213, -4.5], [-6.751, 7.905, -4.5], [-4.501, 6.213, -4.5], [-2.25, 7.905, -4.5], [-9.002, 12.537, -4.5], [-11.252, 7.905, -4.5], [0.0, 6.213, -4.5], [-2.25, 1.58, -4.5], [-9.002, 4.744, -2.25], [-6.751, 9.598, -2.25], [-4.501, 4.744, -2.25], [-6.751, 3.273, -2.25], [-9.002, 11.068, -2.25], [2.25, 3.273, -2.25], [0.0, 4.744, -2.25], [-2.25, 3.273, -2.25], [-9.002, 6.213, 0.0], [-6.751, 7.905, 0.0], [-4.501, 6.213, 0.0], [-2.25, 7.905, 0.0], [-9.002, 12.537, 0.0], [-11.252, 7.905, 0.0], [0.0, 6.213, 0.0], [-2.25, 1.58, 0.0], [-9.002, 4.744, 2.25], [-6.751, 9.598, 2.25], [-4.501, 4.744, 2.25], [-6.751, 3.273, 2.25], [-9.002, 11.068, 2.25], [2.25, 3.273, 2.25], [0.0, 4.744, 2.25], [-2.25, 3.273, 2.25], [-9.002, 6.213, 4.5], [-6.751, 7.905, 4.5], [-4.501, 6.213, 4.5], [-2.25, 7.905, 4.5], [-9.002, 12.537, 4.5], [-11.252, 7.905, 4.5], [0.0, 6.213, 4.5], [-2.25, 1.58, 4.5], [-8.97, 4.732, 6.715], [-6.699, 9.551, 6.816], [-4.556, 4.613, 6.649], [-6.804, 3.117, 6.868], [-8.978, 11.016, 6.696], [2.259, 3.217, 6.821], [-0.017, 4.664, 6.668], [-2.278, 3.185, 6.827], [-8.969, 6.598, 8.575], [-0.017, 6.471, 8.566], [0.004, 0.2, 8.578], [-4.546, 6.282, 8.654], [-2.339, 7.88, 9.227], [-2.287, 1.691, 9.236], [-6.658, 8.048, 9.245], [-11.252, 8.067, 9.254], [-4.736, 4.33, 10.784], [0.249, 4.678, 10.809], [-9.213, 4.934, 10.84], [-9.343, 11.155, 10.86], [-6.079, 8.314, 12.269], [-11.159, 8.095, 12.447], [-5.473, 2.523, 12.451], [2.117, 4.983, 12.433], [-2.747, 1.48, 12.465], [-0.451, 2.993, 12.51], [-0.828, 6.152, 12.524], [-8.436, 6.778, 12.515], [-8.524, 9.509, 12.532], [-3.367, 7.337, 12.556], [-3.005, 4.405, 12.572], [-5.802, 5.665, 12.6], [-0.022, 0.324, 12.575], [-8.009, 3.718, 12.629], [-10.893, 5.311, 12.653], [1.359, 3.296, 14.603], [-3.808, 2.848, 14.713], [0.959, 6.272, 14.694], [-9.724, 11.252, 14.694], [-9.122, 5.355, 14.751], [-7.03, 10.032, 14.737], [-4.077, 5.793, 14.75], [-1.312, 4.519, 14.747], [-6.41, 4.114, 14.782], [-4.454, 8.735, 14.794], [-9.524, 8.326, 14.78], [-6.819, 7.172, 14.824], [-11.912, 6.73, 14.825], [-1.752, 7.546, 14.854], [-1.16, 1.58, 14.827], [-5.36, 10.181, 16.985], [-10.169, 6.768, 16.98], [-2.698, 8.91, 17.033], [-7.444, 5.508, 16.977], [-7.8, 8.503, 17.013], [0.034, 7.632, 16.985], [-4.748, 4.25, 16.969], [-5.071, 7.184, 17.007], [2.71, 6.317, 16.947], [-2.091, 2.999, 16.978], [-2.376, 5.926, 16.994], [-8.07, 11.411, 16.938], [0.606, 1.774, 16.967], [0.36, 4.672, 16.901], [-10.498, 9.744, 16.94], [-8.168, 3.991, 19.221], [-8.493, 6.868, 19.173], [-5.45, 2.75, 19.207], [-5.746, 5.636, 19.222], [-6.074, 8.644, 19.163], [-2.793, 1.437, 19.198], [-3.051, 4.358, 19.204], [-3.389, 7.349, 19.232], [-0.087, 0.167, 19.152], [-0.365, 3.156, 19.168], [-0.633, 6.035, 19.163], [-10.909, 5.259, 19.197], [-11.21, 8.199, 19.17], [1.998, 4.81, 19.205], [-8.785, 9.92, 19.189]]}, "structure_relaxed_in_r2scan": {"lattice_angstrom": [[4.501, 6.324, 0.0], [-13.502, 6.324, 0.0], [-6.975, -0.05, 36.404]], "species": ["Al", "Al", "Al", "Al", "Al", "Al", "Al", "Al", "Al", "Al", "Al", "Al", "Al", "Al", "Al", "Al", "Al", "Al", "Al", "Al", "Al", "Al", "Al", "Al", "Al", "Al", "Al", "Al", "Al", "Cd", "Se", "Se", "Se", "Se", "Te", "Te", "Te", "Te", "Cd", "Cd", "Cd", "Cd", "Se", "Cd", "Se", "Cd", "Se", "Cd", "Se", "Cd", "Cd", "Te", "Cd", "Te", "Cd", "Te", "Cd", "Te", "Se", "Cd", "Se", "Cd", "Se", "Cd", "Se", "Cd", "Cd", "Te", "Cd", "Te", "Cd", "Te", "Cd", "Te", "Se", "Cd", "Se", "Cd", "Se", "Cd", "Se", "Cd", "Cd", "Te", "Cd", "Te", "Cd", "Te", "Cd", "Te", "Se", "Cd", "Se", "Cd", "Se", "Cd", "Se", "Cd", "Cd", "Cd", "Cd", "Cd", "Te", "Te", "Te", "Te", "Se", "Se", "Se", "Se", "Al", "Al", "Al", "Al", "Al", "Al", "Al", "Al", "Al", "Al", "Al", "Al", "Al", "Al", "Al", "Al", "Al", "Al", "Al", "Al", "Al", "Al", "Al", "Al", "Al", "Al", "Al", "Al", "Al", "Al", "Al", "Al", "Al", "Al", "Al", "Al", "Al", "Al", "Al", "Al", "Al", "Al", "Al", "Al", "Al", "Al", "Al", "Al", "Al", "Al", "Al", "Al", "Al", "Al", "Al", "Al", "Al", "Al", "Al", "Al"], "cartesian_positions_angstrom": [[-2.522, 8.345, -15.056], [0.875, 1.174, -15.039], [0.205, 7.174, -15.026], [-7.58, 7.971, -15.024], [-7.934, 10.882, -14.922], [2.979, 5.759, -14.937], [-7.412, 4.984, -14.939], [-4.597, 3.755, -14.92], [-1.928, 2.508, -14.937], [-4.91, 6.678, -14.925], [0.424, 4.163, -14.871], [-5.219, 9.686, -14.897], [-2.264, 5.377, -14.897], [-9.981, 6.258, -14.89], [-10.277, 9.245, -14.858], [1.961, 7.145, -12.899], [-0.576, 5.839, -12.786], [-5.792, 5.109, -12.779], [-0.167, 2.43, -12.746], [-0.949, 8.542, -12.776], [-6.304, 11.065, -12.711], [-8.808, 12.378, -12.714], [-5.976, 8.071, -12.73], [-3.219, 6.874, -12.708], [-8.302, 6.53, -12.669], [-3.519, 9.588, -12.7], [-8.523, 9.262, -12.654], [-11.033, 7.696, -12.662], [1.964, 4.303, -12.592], [-3.032, 2.879, -11.26], [-9.014, 4.808, -10.973], [-4.13, 5.292, -10.992], [-9.616, 10.812, -10.952], [-0.23, 4.331, -10.9], [-11.289, 7.857, -9.286], [-6.78, 8.132, -9.24], [-2.17, 8.165, -9.21], [-2.34, 1.439, -8.893], [-13.461, 6.239, -8.712], [-0.225, 6.25, -8.689], [-8.937, 6.482, -8.596], [-4.482, 6.697, -8.6], [-8.983, 4.694, -6.671], [-6.751, 9.547, -6.821], [-4.493, 4.805, -6.732], [-6.695, 3.246, -6.8], [-9.055, 10.943, -6.652], [2.21, 3.097, -6.915], [-0.021, 4.617, -6.648], [-2.316, 3.265, -6.754], [-9.002, 6.213, -4.5], [-6.751, 7.905, -4.5], [-4.501, 6.213, -4.5], [-2.25, 7.905, -4.5], [-9.002, 12.537, -4.5], [-11.252, 7.905, -4.5], [0.0, 6.213, -4.5], [-2.25, 1.58, -4.5], [-9.002, 4.744, -2.25], [-6.751, 9.598, -2.25], [-4.501, 4.744, -2.25], [-6.751, 3.273, -2.25], [-9.002, 11.068, -2.25], [2.25, 3.273, -2.25], [0.0, 4.744, -2.25], [-2.25, 3.273, -2.25], [-9.002, 6.213, 0.0], [-6.751, 7.905, 0.0], [-4.501, 6.213, 0.0], [-2.25, 7.905, 0.0], [-9.002, 12.537, 0.0], [-11.252, 7.905, 0.0], [0.0, 6.213, 0.0], [-2.25, 1.58, 0.0], [-9.002, 4.744, 2.25], [-6.751, 9.598, 2.25], [-4.501, 4.744, 2.25], [-6.751, 3.273, 2.25], [-9.002, 11.068, 2.25], [2.25, 3.273, 2.25], [0.0, 4.744, 2.25], [-2.25, 3.273, 2.25], [-9.002, 6.213, 4.5], [-6.751, 7.905, 4.5], [-4.501, 6.213, 4.5], [-2.25, 7.905, 4.5], [-9.002, 12.537, 4.5], [-11.252, 7.905, 4.5], [0.0, 6.213, 4.5], [-2.25, 1.58, 4.5], [-8.98, 4.719, 6.682], [-6.71, 9.551, 6.828], [-4.563, 4.618, 6.628], [-6.808, 3.13, 6.877], [-8.982, 11.013, 6.663], [2.26, 3.23, 6.831], [-0.013, 4.661, 6.642], [-2.282, 3.209, 6.829], [-8.977, 6.579, 8.546], [-0.004, 6.467, 8.54], [-0.008, 0.2, 8.545], [-4.57, 6.326, 8.602], [-2.328, 7.861, 9.2], [-2.287, 1.7, 9.201], [-6.693, 8.045, 9.213], [-11.262, 8.047, 9.224], [-4.724, 4.358, 10.785], [0.244, 4.673, 10.806], [-9.262, 4.894, 10.789], [-9.35, 11.124, 10.769], [-6.087, 8.396, 12.454], [-11.17, 8.112, 12.47], [-5.482, 2.58, 12.489], [2.154, 4.859, 12.407], [-2.758, 1.482, 12.524], [-0.447, 2.962, 12.505], [-0.743, 6.201, 12.528], [-8.463, 6.798, 12.489], [-8.62, 9.529, 12.521], [-3.348, 7.345, 12.54], [-2.998, 4.418, 12.583], [-5.782, 5.72, 12.586], [-0.032, 0.264, 12.53], [-8.063, 3.745, 12.611], [-10.883, 5.306, 12.649], [1.334, 3.29, 14.628], [-3.82, 2.864, 14.735], [1.015, 6.204, 14.686], [-9.706, 11.236, 14.68], [-9.142, 5.37, 14.749], [-7.046, 10.024, 14.734], [-4.107, 5.793, 14.751], [-1.305, 4.539, 14.734], [-6.436, 4.145, 14.757], [-4.411, 8.728, 14.808], [-9.495, 8.303, 14.8], [-6.807, 7.117, 14.842], [-11.906, 6.696, 14.819], [-1.714, 7.498, 14.859], [-1.105, 1.553, 14.827], [-5.373, 10.179, 16.995], [-10.17, 6.791, 17.01], [-2.678, 8.911, 17.028], [-7.452, 5.493, 17.005], [-7.787, 8.498, 17.014], [0.062, 7.597, 16.971], [-4.763, 4.248, 16.978], [-5.054, 7.177, 17.013], [2.722, 6.318, 16.963], [-2.094, 3.002, 16.993], [-2.36, 5.893, 17.006], [-8.079, 11.409, 16.972], [0.625, 1.765, 16.981], [0.362, 4.678, 16.934], [-10.501, 9.756, 16.95], [-8.178, 3.99, 19.246], [-8.472, 6.883, 19.219], [-5.457, 2.722, 19.248], [-5.749, 5.639, 19.256], [-6.077, 8.647, 19.202], [-2.801, 1.44, 19.243], [-3.066, 4.351, 19.248], [-3.371, 7.326, 19.242], [-0.078, 0.154, 19.212], [-0.365, 3.147, 19.207], [-0.634, 6.034, 19.207], [-10.895, 5.257, 19.237], [-11.23, 8.218, 19.22], [2.003, 4.806, 19.246], [-8.797, 9.911, 19.215]]}}], "notes_on_the_results": {"notes": ["in cells 1, 2, 3 and 4 the two interfaces together are rich in the semiconductor's anions, as the search could choose among a face's endings and add atoms; a real contact with fewer to draw on could have another barrier", "at electron barriers under 0.14 eV the Fermi level is inside r²SCAN's own conduction band, whose electrons may hold the barrier up", "the search could add or remove atoms at the chemical potentials given, as if from a reservoir, and the interface energy includes what that gained; had the two crystals been their only source, with pure elements left over or the alloy's proportions shifted, the same cells would give 0.91 J/m², or less if those elements reacted in turn"]}, "run_times": ["structure search with the learned potential PET-MAD, 8 runs (131 to 182 atoms): 506 to 1,177 s each on 16 vCPUs (AMD EPYC, Intel Xeon).", "r²SCAN relaxation in our DFT code, 4 runs (131 to 177 atoms): 112 to 352 s each on 16 vCPUs (AMD EPYC, Intel Xeon).", "r²SCAN single point in our DFT code (177 atoms): 902 s on 16 vCPUs (AMD EPYC).", "r²SCAN single point in our DFT code, 3 runs (131 to 171 atoms): 219 to 272 s each on 16 vCPUs (Intel Xeon)."]}